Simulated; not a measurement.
{"formula": "C4H12Cl2FeO4", "space_group": "P2_1/c", "property": "magnetic ordering temperature, exchange couplings and magnons", "method": {"name": "r²SCAN+rVV10 fit to collinear orders' energies, with a classical Monte Carlo", "program": "The DFT code and UppASD 6.0.2", "known_error": "On insulators in our tests, it came within a quarter of the measured ordering temperature for 8 of 17, and was mostly too high."}, "notes": ["These values belong to the calculated collinear order, which may well not be the real one, and another order would have others.", "The couplings are from the energies of collinear orders, with the relaxed crystal held. 17 runs were made, in cells of up to 92 atoms. The k-meshes have 12 to 24 points.", "The magnons are from linear spin-wave theory without anisotropy.", "The Curie–Weiss temperature is much rougher than an ordering temperature, and can have the wrong sign where couplings compete.", "A coupling's neighbours are the number of such pairs that an atom of its first site has, on average.", "With the same couplings, quantum spins S would have mean-field and Curie–Weiss temperatures (S + 1)/S times as large as these classical ones.", "For Cr, Mn, Fe and Ni, r²SCAN's couplings are about 1.2 to 2.2 times too strong (judging by Alaei et al., arXiv:2504.15764). Classical spins order too low, which partly hides that in the temperature.", "The remaining notes are on the crystal's structure and ground state.", "Without a U, the gap in r²SCAN+rVV10 of a compound with moments on an open d shell can be several times too narrow.", "r²SCAN+rVV10 can choose the wrong magnetic order, or give one to a crystal that really has none."], "structure": {"cell": {"a": 6.777, "b": 9.263, "c": 7.947, "beta": 118.72}, "sites": [["Fe", "2a", 0, 0, 0], ["H", "4e", 0.0634, 0.0891, 0.3435], ["H", "4e", 0.1084, 0.5774, 0.858], ["H", "4e", 0.2642, 0.2073, 0.8661], ["H", "4e", 0.3294, 0.5143, 0.223], ["H", "4e", 0.4726, 0.6218, 0.7541], ["H", "4e", 0.4485, 0.704, 0.4487], ["C", "4e", 0.4082, 0.1384, 0.9515], ["C", "4e", 0.4711, 0.0516, 0.8241], ["O", "4e", 0.1178, 0.0106, 0.2935], ["O", "4e", 0.3449, 0.0439, 0.0615], ["Cl", "4e", 0.0638, 0.7389, 0.0274]], "relaxed_in": "r²SCAN+rVV10", "starting_structure": "a measured one from the Crystallography Open Database"}, "values": {"neel_temperature_K": 4.9, "mean_field_temperature_K": 8.1, "curie_weiss_temperature_K": -8.4, "model_keeps_the_order": true, "magnon_bandwidth_meV": 1.1, "fastest_magnon_speed_km_per_s": 0.71, "slowest_magnon_speed_km_per_s": 0.23, "mean_spins_with_what_they_induce_μB": {"Fe": 4.0}, "chief_couplings": [{"pair": "Fe–Fe", "distance_Å": 6.1, "neighbours": 4, "spins": "opposed", "J_meV": -0.51}, {"pair": "Fe–Fe", "distance_Å": 6.78, "neighbours": 2, "spins": "parallel", "J_meV": 0.02}, {"pair": "Fe–Fe", "distance_Å": 7.57, "neighbours": 6, "spins": "67% opposed", "J_meV": -0.02}, {"pair": "Fe–Fe", "distance_Å": 7.95, "neighbours": 2, "spins": "parallel", "J_meV": 0.0}, {"pair": "Fe–Fe", "distance_Å": 9.26, "neighbours": 2, "spins": "parallel", "J_meV": -0.03}]}, "ground_state": {"method": "r²SCAN+rVV10", "program": "dft", "energy_above_hull_meV_per_atom": 125, "magnetic_order": "antiferromagnetic"}, "notes_on_the_results": {"notes": ["They are fitted to E = −Σ J e·e over pairs of unit vectors, so a positive J favours parallel spins. There are 6 couplings, out to 9.3 Å, which take in those of longer bonds. The fit misses the energies by 0.00 meV per spin, where those energies span 2.1 meV per spin.", "All of one atom's couplings add up to: Fe +2.09 meV. In such a sum each counts as positive where it favours this order. In the model, parallel spins lie 2.1 meV per spin above this order, with the structure held.", "In the model this order is stable against every small turn, so no spiral, canting or other order lies lower."]}, "run_times": {"this_property": ["r²SCAN+rVV10 single point, 17 runs (spin-polarised): from 19 s (46 atoms, 24 k-points) to 43 s (92 atoms, 12 k-points) on 16 vCPUs (AMD EPYC), summing to 8.2 min.", "UppASD, classical Heisenberg Monte Carlo temperature scan with the model's ground state and spin waves (2 spins and 16 couplings per cell, supercells of some thousands of spins): 34 s on 16 vCPUs (AMD EPYC).", "Together these used 2.3 vCPU-hours."]}}